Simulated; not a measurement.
{"formula": "Zr2RhGa8", "space_group": "P4/mmm", "property": "plasma frequency and Fermi velocity", "method": {"name": "r²SCAN", "program": "The DFT code and BoltzTraP2 26.3.1", "known_error": "In our tests on 28 metals, its plasma frequencies missed the measured ones by 13% in the median and were mostly too high, most of all in the magnets Fe and FeSn, at 1.7 and 2.6 times the measured."}, "notes": ["BoltzTraP2 interpolated the bands from 1768 irreducible k-points. The sums over the Fermi surface are at 300 K, without spin–orbit coupling. The plasma frequency is Drude's, unscreened. All electrons are taken to have one mean free path λ, which isn't calculated. Correlations that make electrons heavier are left out."], "values": {"plasma_frequency_eV": 5.2, "rms_fermi_velocity_1e5_m_per_s": 7.52, "resistivity_times_mean_free_path_1e-16_ohm_m2": 14.5, "lowest_plasma_frequency_eV": 3.75, "highest_plasma_frequency_eV": 5.79, "resistivity_times_mean_free_path_along_best_axis_1e-16_ohm_m2": 11.8, "resistivity_times_mean_free_path_along_worst_axis_1e-16_ohm_m2": 26.0}, "structure": {"cell": {"a": 4.164, "c": 10.735}, "sites": [["Zr", "2g", 0, 0, 0.3144], ["Rh", "1a", 0, 0, 0], ["Ga", "2e", 0, 0.5, 0.5], ["Ga", "2h", 0.5, 0.5, 0.3103], ["Ga", "4i", 0, 0.5, 0.1275]], "relaxed_in": "r²SCAN", "starting_structure": "a calculated one from the Alexandria database"}, "ground_state": {"method": "r²SCAN", "program": "dft", "energy_above_hull_meV_per_atom": 14, "magnetic_order": "none"}, "notes_on_the_results": {"notes": ["The plasma frequency is 5.79 eV in the ab plane and 3.75 along c, with a root mean square of 5.20. On their own k-mesh, these sums have 0.31 states per eV and atom at the Fermi level.", "The resistivity times λ is 11.8 × 10⁻¹⁶ Ω m² in the ab plane and 26.0 along c, with a harmonic mean of 14.5."]}, "run_times": {"this_property": ["r²SCAN single point with band energies (11 atoms, 256 k-points, bands at 50 k-points): 17 s on 4 vCPUs (AMD EPYC).", "r²SCAN single point with band energies, 8 runs (11 atoms, 256 k-points): from 10 s (bands at 126 k-points) to 38 s (bands at 1,768 k-points) on 16 vCPUs (AMD EPYC), summing to 2.5 min.", "BoltzTraP2, band interpolation and Boltzmann transport, 5 runs (11 atoms): from 10 s (5 bands, 50 irreducible k-points) to 40 s (7 bands, 1,768 irreducible k-points) on 4 vCPUs (AMD EPYC), summing to 86 s.", "Together these used 48 vCPU-minutes."]}}